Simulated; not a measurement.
{"formula": "Ba2Ta2O7", "space_group": "Cmcm", "property": "phonon spectrum", "method": {"name": "harmonic phonons by finite displacements in r²SCAN", "program": "Our DFT code for the forces and phonopy 4.13 for the interpolation, with our own scripts for the force constants and sums", "known_error": "In our tests of r²SCAN on insulators without moments, the highest optical frequency at Γ, without any longitudinal shift, was typically 1.3% from the measured one (91 crystals) and the entropy at 298 K 1.2% (62), with nine in ten within about 6 and 4%, but one soft polar mode was 30% too low."}, "notes": ["The force constants are from frozen waves at 6 distinct wavevectors, on a superlattice that is at least 8 Å across. One 10.5 Å across wasn't run, since it might have passed our limits on one calculation's memory, time or number of runs.", "The LO–TO splitting is from Born charges and ε∞ found by perturbation theory in our DFT code with r²SCAN.", "The optical frequencies at Γ are without the shift of the longitudinal modes.", "On a superlattice under 10 Å across the displacements may be off by 5% or more, since it has few of the long waves on which they rest.", "The sums over the modes are given whether or not the crystal survives to each temperature, and leave out anharmonicity and thermal expansion.", "An instability between the calculated wavevectors could be missed, as could a weak one to a uniform strain.", "The Debye temperature is that of a Debye spectrum with the same mean frequency, and can lie far from the usual one, which rests on the sound waves.", "The dispersion's lines are in the reciprocal axes of the conventional cell, and run from Γ up to the wave that doubles the primitive cell. A point with * is interpolated, which is least sure for the lowest branches, and can make a real mode imaginary. At ζ = 0 the longitudinal modes have their shift for that direction. On a superlattice under 10 Å across, a low mode with * can be off by half or more, as one was in our test of HfVGe.", "Wavevectors q are in the reciprocal axes of the conventional cell. After ≡ comes the shortest equivalent one.", "The values leave out spin–orbit coupling.", "The remaining notes are on the crystal's structure and ground state.", "In a wide-gap oxide of Ti, V, Nb, Ta, Mo or W, the gap in r²SCAN is typically 0 to 15% below the measured edge of absorption, by our tests."], "caution": "The crystal's structure or ground state is in some doubt; see the notes after the results.", "values": {"has_imaginary_modes": false, "highest_frequency_cm-1": 873, "optical_frequencies_at_gamma_cm-1": [20, 50, 52, 56, 66, 71, 71, 74, 92, 106, 110, 112, 113, 115, 116, 122, 128, 133, 158, 160, 161, 173, 177, 192, 214, 222, 229, 255, 270, 276, 280, 285, 293, 297, 312, 326, 330, 332, 337, 341, 347, 358, 359, 367, 374, 424, 433, 438, 456, 465, 483, 487, 500, 515, 547, 591, 598, 695, 726, 767, 799, 865, 866], "highest_longitudinal_frequency_at_gamma_cm-1": 869, "frequencies_at_zone_boundary_cm-1": {"q = (1, 0, 0) ≡ (0, 1, 0)": [17, 28, 28, 33, 39, 48, 61, 66, 70, 72, 78, 93, 108, 110, 111, 113, 114, 116, 132, 133, 134, 157, 161, 162, 172, 177, 191, 205, 220, 240, 251, 271, 277, 286, 286, 292, 294, 313, 323, 328, 333, 345, 350, 358, 362, 365, 367, 415, 431, 433, 458, 458, 463, 486, 487, 498, 515, 591, 598, 645, 695, 726, 800, 810, 867, 868], "q = (1, 0, 1/2) ≡ (0, 1, 1/2)": [48, 48, 66, 66, 74, 74, 83, 83, 92, 92, 94, 94, 109, 109, 110, 110, 126, 126, 134, 134, 160, 160, 161, 161, 217, 217, 235, 235, 245, 245, 245, 245, 265, 265, 295, 295, 315, 315, 335, 335, 335, 335, 354, 354, 355, 355, 399, 399, 406, 406, 437, 437, 477, 477, 493, 493, 495, 495, 640, 640, 764, 764, 795, 795, 860, 860], "q = (0, 0, 1/2)": [50, 50, 66, 66, 74, 74, 83, 83, 93, 93, 94, 94, 109, 109, 110, 110, 126, 126, 134, 134, 160, 160, 162, 162, 217, 217, 236, 236, 246, 246, 246, 246, 263, 263, 293, 293, 313, 313, 335, 335, 337, 337, 353, 353, 355, 355, 397, 397, 408, 408, 438, 438, 477, 477, 493, 493, 495, 495, 641, 641, 767, 767, 793, 793, 860, 860], "q = (1/2, 1/2, 0)": [53, 53, 62, 63, 101, 105, 107, 110, 110, 114, 119, 121, 126, 141, 151, 156, 157, 157, 165, 168, 173, 180, 182, 188, 190, 198, 204, 215, 219, 224, 225, 244, 268, 274, 276, 290, 305, 308, 321, 351, 362, 389, 390, 399, 405, 410, 421, 424, 428, 433, 450, 462, 469, 469, 568, 573, 583, 583, 665, 666, 716, 717, 809, 819, 873, 873], "q = (1/2, 1/2, 1/2)": [53, 53, 66, 66, 90, 90, 96, 96, 103, 103, 118, 118, 125, 125, 142, 142, 166, 166, 173, 173, 189, 189, 196, 196, 217, 217, 226, 226, 236, 236, 255, 255, 268, 268, 315, 315, 325, 325, 352, 352, 356, 356, 376, 376, 397, 397, 426, 426, 433, 433, 446, 446, 458, 458, 578, 578, 581, 581, 666, 666, 719, 719, 824, 824, 867, 867]}, "dispersion_cm-1": {"(ζ, 0, 0)": {"ζ = 0": [0, 0, 0, 20, 50, 52, 56, 66, 71, 71, 74, 98, 106, 110, 112, 113, 115, 122, 123, 128, 133, 160, 161, 173, 177, 192, 214, 222, 229, 255, 266, 270, 276, 285, 293, 297, 312, 326, 330, 331, 332, 337, 347, 359, 359, 367, 374, 424, 432, 433, 438, 457, 465, 486, 487, 500, 547, 591, 598, 695, 701, 726, 767, 799, 865, 866], "ζ = 1/2*": [53, 53, 63, 63, 101, 105, 107, 110, 110, 115, 119, 121, 126, 141, 151, 156, 157, 157, 164, 169, 173, 180, 183, 189, 190, 198, 204, 215, 219, 219, 232, 240, 271, 274, 274, 292, 305, 305, 322, 351, 362, 389, 390, 399, 405, 411, 421, 424, 428, 433, 450, 462, 469, 469, 568, 573, 583, 583, 665, 666, 717, 717, 809, 819, 873, 873], "ζ = 1": [17, 28, 28, 33, 39, 48, 61, 66, 70, 72, 78, 93, 108, 110, 111, 113, 114, 116, 132, 133, 134, 157, 161, 162, 172, 177, 191, 205, 220, 240, 251, 271, 277, 286, 286, 292, 294, 313, 323, 328, 333, 345, 350, 358, 362, 365, 367, 415, 431, 433, 458, 458, 463, 486, 487, 498, 515, 591, 598, 645, 695, 726, 800, 810, 867, 868]}, "(0, ζ, 0)": {"ζ = 0": [0, 0, 0, 20, 50, 52, 56, 66, 71, 74, 92, 102, 106, 110, 112, 113, 115, 116, 122, 128, 134, 158, 160, 162, 173, 177, 192, 214, 222, 229, 255, 270, 278, 280, 285, 293, 297, 312, 326, 330, 337, 341, 347, 359, 359, 367, 370, 417, 424, 438, 456, 459, 465, 483, 487, 500, 515, 591, 598, 645, 695, 726, 799, 811, 866, 869], "ζ = 1/2*": [12, 17, 22, 24, 46, 49, 59, 67, 71, 71, 91, 93, 107, 110, 112, 114, 115, 116, 128, 130, 134, 158, 161, 162, 173, 177, 192, 209, 221, 235, 253, 271, 278, 283, 285, 293, 296, 313, 327, 329, 332, 346, 347, 358, 360, 367, 368, 416, 426, 436, 456, 459, 464, 484, 487, 499, 515, 591, 598, 645, 695, 726, 799, 810, 867, 869], "ζ = 1": [17, 28, 28, 33, 39, 48, 61, 66, 70, 72, 78, 93, 108, 110, 111, 113, 114, 116, 132, 133, 134, 157, 161, 162, 172, 177, 191, 205, 220, 240, 251, 271, 277, 286, 286, 292, 294, 313, 323, 328, 333, 345, 350, 358, 362, 365, 367, 415, 431, 433, 458, 458, 463, 486, 487, 498, 515, 591, 598, 645, 695, 726, 800, 810, 867, 868]}, "(0, 0, ζ)": {"ζ = 0": [0, 0, 0, 48, 50, 52, 56, 66, 71, 71, 74, 92, 110, 111, 112, 113, 116, 122, 128, 133, 158, 160, 161, 165, 173, 192, 214, 221, 222, 255, 270, 275, 276, 280, 293, 297, 305, 326, 330, 332, 337, 341, 347, 359, 359, 367, 374, 381, 424, 433, 438, 457, 465, 483, 494, 500, 515, 547, 598, 673, 726, 767, 784, 799, 865, 866], "ζ = 1/4*": [30, 47, 59, 59, 63, 63, 72, 74, 78, 84, 92, 92, 106, 107, 109, 114, 115, 121, 122, 144, 155, 158, 171, 172, 177, 203, 217, 233, 239, 256, 260, 270, 270, 275, 277, 307, 308, 314, 319, 334, 339, 350, 351, 358, 362, 363, 369, 390, 418, 423, 436, 451, 476, 484, 486, 496, 498, 509, 634, 656, 745, 771, 780, 803, 863, 864], "ζ = 1/2": [50, 50, 66, 66, 74, 74, 83, 83, 93, 93, 94, 94, 109, 109, 110, 110, 126, 126, 134, 134, 160, 160, 162, 162, 217, 217, 236, 236, 246, 246, 246, 246, 263, 263, 293, 293, 313, 313, 335, 335, 337, 337, 353, 353, 355, 355, 397, 397, 408, 408, 438, 438, 477, 477, 493, 493, 495, 495, 641, 641, 767, 767, 793, 793, 860, 860]}}, "density_of_states": {"bin_width_cm-1": 50, "percent_of_modes": [2, 11, 13, 11, 8, 9, 8, 7, 8, 5, 2, 3, 1, 2, 2, 2, 1, 3]}, "mean_frequency_cm-1": 319, "mean_frequency_by_element_cm-1": {"Ba": 112, "Ta": 176, "O": 419}, "debye_temperature_of_the_mean_frequency_K": 612, "widest_gap_cm-1": 33, "branch_groups": [{"branches": 64, "range_cm-1": [0, 824], "kinetic_energy_percent": {"O": 63, "Ba": 19, "Ta": 19}}, {"branches": 2, "range_cm-1": [857, 873], "kinetic_energy_percent": {"O": 97}}], "zero_point_energy_meV_per_atom": 59.3, "vibrational_free_energy_meV_per_atom": {"50 K": 59, "100 K": 57, "200 K": 44, "298 K": 24, "600 K": -75, "1000 K": -263}, "vibrational_entropy_J_per_K_mol_atoms": {"50 K": 2.2, "100 K": 7.0, "200 K": 16.2, "298 K": 23.5, "600 K": 38.8, "1000 K": 51.0}, "isochoric_heat_capacity_J_per_K_mol_atoms": {"50 K": 4.4, "100 K": 9.8, "200 K": 16.6, "298 K": 19.9, "600 K": 23.3, "1000 K": 24.3}, "isochoric_specific_heat_at_298_K_J_per_g_K": 0.293, "mean_on_site_force_constant_N_per_m": {"Ba": 127, "Ta": 509, "O": 203}, "rms_displacement_along_one_axis_at_298_K_Å": {"Ba": 0.088, "Ta": 0.062, "O": 0.086}, "rms_displacement_along_one_axis_at_0_K_Å": {"Ba": 0.037, "Ta": 0.027, "O": 0.057}, "rms_displacement_by_axis_at_298_K_Å": {"Ba": {"a": 0.069, "b": 0.108, "c": 0.084}, "Ta": {"a": 0.058, "b": 0.066, "c": 0.06}, "O": {"a": 0.079, "b": 0.09, "c": 0.088}}}, "structure": {"cell": {"a": 4.042, "b": 27.365, "c": 5.882}, "sites": [["Ba", "4c", 0, 0.2962, 0.25], ["Ba", "4c", 0, 0.5528, 0.25], ["Ta", "4c", 0, 0.1614, 0.25], ["Ta", "4c", 0, 0.9436, 0.25], ["O", "4a", 0, 0, 0], ["O", "4c", 0, 0.45, 0.25], ["O", "4c", 0, 0.6518, 0.25], ["O", "8f", 0, 0.1012, 0.5022], ["O", "8f", 0, 0.2071, 0.022]], "relaxed_in": "r²SCAN", "starting_structure": "a calculated one from the Materials Project"}, "ground_state": {"method": "r²SCAN", "program": "our DFT code", "energy_above_hull_meV_per_atom": 14, "magnetic_order": "none"}, "notes_on_the_results": {"notes": ["The zone's boundary is listed only where a wave doubles the cell. The softest mode there has 38% of its kinetic energy on Ta, 33% on Ba and 30% on O, and moves the atoms mostly along c. O moves furthest.", "The remaining notes are on the crystal's structure and ground state.", "Only estimates put some other structures of this formula higher, so one may still be lower. They rest partly on a stored DFT result in VASP's r²SCAN, shifted by a fit to the scale of our DFT code's r²SCAN, and partly on a structure that a learned potential relaxed, and DFT didn't."]}, "run_times": {"this_property": ["Our DFT code, r²SCAN single point (22 atoms, 120 k-points): 41 s on 4 vCPUs (AMD EPYC).", "Our DFT code, r²SCAN single point, 96 runs: from 15 s (22 atoms, 120 k-points) to 97 s (44 atoms, 60 k-points) on 16 vCPUs (AMD EPYC), summing to 67 min.", "Our DFT code, r²SCAN DFPT permittivity and Born charges with their ground state (22 atoms, 40 k-points, further k-points of its own for the field's response): 21 s on 16 vCPUs (AMD EPYC).", "phonopy, phonon spectrum and thermal properties from given force constants (22 atoms): 14 s on 4 vCPUs (Intel Xeon).", "phonopy, phonon density of states from given force constants (22 atoms): 6 s on 4 vCPUs (Intel Xeon).", "phonopy, phonon dispersion from given force constants (22 atoms): 2 s on 4 vCPUs (Intel Xeon).", "Together these used 18 vCPU-hours."]}}